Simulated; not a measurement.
{"formula": "Zr2PdPt", "space_group": "Amm2", "property": "electric field gradients and quadrupole couplings", "method": {"name": "r²SCAN", "program": "our DFT code", "known_error": "These runs use's own PAW data, which differ from the ground state's."}, "notes": ["The gradients are for atoms at rest. Vzz is the tensor's principal value of largest size. A coupling is the size of eQVzz/h, for the isotope's tabulated quadrupole moment Q (Stone, IAEA, INDC(NDS)-0833, 2021). A site's number counts its element's sites in the structure's order.", "Spin–orbit coupling is left out, which can move the gradients at and beside Pt. In our tests it moved some heavy elements' by next to nothing, and Bi's in Bi₂Se₃ by over half.", "We haven't compared a gradient at Pt with measurement, so the known error doesn't cover it."], "caution": "Some of these results are doubtful; see the notes after them.", "structure": {"cell": {"a": 4.302, "b": 3.412, "c": 10.397}, "sites": [["Zr", "2a", 0, 0, 0], ["Zr", "2b", 0.5, 0, 0.281], ["Pd", "2a", 0, 0, 0.7311], ["Pt", "2b", 0.5, 0, 0.5494]], "relaxed_in": "r²SCAN", "starting_structure": "a calculated one from the Open Quantum Materials Database"}, "values": {"sites": {"Zr1": {"Vzz_1e21_V_per_m2": 1.01, "asymmetry": 0.91, "isotope": "91Zr", "quadrupole_coupling_size_MHz": 4.28, "highest_NQR_line_MHz": 1.15}, "Zr2": {"Vzz_1e21_V_per_m2": -3.76, "asymmetry": 0.51, "isotope": "91Zr", "quadrupole_coupling_size_MHz": 16.0, "highest_NQR_line_MHz": 4.59}, "Pd": {"Vzz_1e21_V_per_m2": 10.1, "asymmetry": 0.56, "isotope": "105Pd", "quadrupole_coupling_size_MHz": 162, "highest_NQR_line_MHz": 46.0}, "Pt": {"Vzz_1e21_V_per_m2": 28.4, "asymmetry": 0.38, "Vzz_axis": "along b"}}}, "ground_state": {"method": "r²SCAN", "program": "our DFT code", "energy_above_hull_meV_per_atom": 0, "magnetic_order": "none"}, "notes_on_the_results": {"notes": ["By Löwdin's projections in our DFT code, Pt's d orbitals hold 8.89 electrons, and dxy + dx²−y² − (dxz + dyz)/2 − dz² is −0.07, with z along the axis of Vzz. These counts move charge from anions to cations, so they compare only between sites with like neighbours, and to about 0.03 electron. A positive imbalance makes Vzz more positive, but uneven p orbitals, which aren't counted, often outweigh it.", "The gradient at Pd and Pt is what is left of large parts that cancel. In our repeats of gradients over 0.3 × 10²¹ V/m² that passed our other checks, our DFT code's and VASP's sizes differed by over a quarter at 3 of 36 sites of Pd.", "At Zr1, Zr2 and Pd, a coarser mesh of k-points may change the gradient by up to a quarter, or by 0.04 × 10²¹ V/m² where it is small.", "Where the asymmetry is near 1, Vzz's sign and axis say little."]}, "run_times": {"this_property": ["Our DFT code, r²SCAN single point with electric field gradients (4 atoms, 13,068 k-points): 46 s on 16 vCPUs (Intel Xeon).", "Our DFT code, r²SCAN single point with electric field gradients on a coarser k-mesh as a check (4 atoms, 4,992 k-points): 2.1 min on 4 vCPUs (Intel Xeon).", "Our DFT code, r²SCAN single point (4 atoms, 3,000 k-points): 55 s on 4 vCPUs (AMD EPYC).", "Together these used 24 vCPU-minutes."]}}